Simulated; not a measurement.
{"series": "Core levels after adsorption of compounds of Mo on bare NiSi(010), in the setting Pnma, whose b is the shortest axis", "what_changes": "the ligands", "about": "These values are gathered from the members' own records, and the series may have further members that aren't given here. A pair of members is compared in the methods that have both. The methods disagree on it if two put it in opposite orders, each by more than any stated margin, and it's otherwise too close to tell if one is within that margin. Signs are counted likewise. A percentage is null where the mean size is within the margin. Agreement between methods doesn't show that they're right.", "quantities": [{"quantity": "Mo 3d5/2 binding energy from the Fermi level, in eV", "methods_and_checks": ["Plane-wave PAW DFT in VASP 6.6.1, as the difference of total energies with and without a core hole, corrected on a surface for the hole's periodic images. Each functional takes the same structure, which r²SCAN+rVV10 in our DFT code relaxed, mostly from a learned potential's proposal. Each element's binding energies are tied to one measured line, so the functionals' agreement on their size shows little, and it's their changes between members that test them. The runs have a frozen core, and on our test molecules r²SCAN's 2p shifts of Al, Si, P and S were on average 6 to 7% larger than all-electron PySCF's, by up to 0.6 eV, and some metals' were off by as large a share or more. A small shift whose initial- and final-state parts nearly cancel can be off by a larger one. A member with unlike atoms of an element gives the sort that its note names. Unless the quantity names an element, that atom can be of another element from one member to the next, as the one that binds comes first. Outside metals each face has its own zero, its vacuum level, so a change of binding energy between faces includes that of their potentials, and spectra wouldn't show it as it stands. Members can differ in their site and coverage, and their own records have the known errors."], "members": [{"member": "MoO2Cl2", "note": "3d5/2 of Mo in MoO2Cl2, bonded to 2 O and 2 Cl, and to 2 Si and 2 Ni of the surface; its sort is unchecked against measurements", "r²SCAN": 228.84, "RPBE": 228.72, "PBEsol": 228.71}, {"member": "MoOCl4", "note": "3d5/2 of Mo in MoOCl4, bonded to O and 4 Cl, and to Si and Ni of the surface; its sort is unchecked against measurements", "r²SCAN": 228.9, "RPBE": 228.8, "PBEsol": 228.8}, {"member": "MoCl5", "note": "3d5/2 of Mo in MoCl5, bonded to 5 Cl, and to 2 Si of the surface; its own record has a doubt; its sort is unchecked against measurements", "r²SCAN": 228.59, "RPBE": 228.38, "PBEsol": 228.32}, {"member": "MoF6", "note": "3d5/2 of Mo in MoF6, bonded to 6 F; its own record has a doubt; its sort is unchecked against measurements", "r²SCAN": 229.62, "RPBE": 229.68, "PBEsol": 229.73}, {"member": "Mo(CO)6", "note": "", "r²SCAN": 228.1, "RPBE": 228.11, "PBEsol": 228.07}], "agreement": {"margin": 0.1, "all methods": {"on_each_member's_sign": {"agree": 5, "disagree": 0}, "on_each_pair's_order": {"agree": 9, "disagree": 0, "too_close_to_tell": 1}}, "RPBE against r²SCAN": {"on_each_member's_sign": {"agree": 5, "disagree": 0}, "on_each_pair's_order": {"agree": 9, "disagree": 0, "too_close_to_tell": 1}, "mean_difference": -0.072, "mean_absolute_difference_as_percent_of_the_mean_size": 0.0, "mean_absolute_difference_in_changes_between_members_as_percent_of_their_mean_size": 20.0}, "PBEsol against r²SCAN": {"on_each_member's_sign": {"agree": 5, "disagree": 0}, "on_each_pair's_order": {"agree": 9, "disagree": 0, "too_close_to_tell": 1}, "mean_difference": -0.084, "mean_absolute_difference_as_percent_of_the_mean_size": 0.1, "mean_absolute_difference_in_changes_between_members_as_percent_of_their_mean_size": 25.7}}}, {"quantity": "shift of the named atom's line from the free molecule's, in eV", "methods_and_checks": ["Plane-wave PAW DFT in VASP 6.6.1, as the difference of total energies with and without a core hole, corrected on a surface for the hole's periodic images. Each functional takes the same structure, which r²SCAN+rVV10 in our DFT code relaxed, mostly from a learned potential's proposal. Each element's binding energies are tied to one measured line, so the functionals' agreement on their size shows little, and it's their changes between members that test them. The runs have a frozen core, and on our test molecules r²SCAN's 2p shifts of Al, Si, P and S were on average 6 to 7% larger than all-electron PySCF's, by up to 0.6 eV, and some metals' were off by as large a share or more. A small shift whose initial- and final-state parts nearly cancel can be off by a larger one. A member with unlike atoms of an element gives the sort that its note names. Unless the quantity names an element, that atom can be of another element from one member to the next, as the one that binds comes first. Outside metals each face has its own zero, its vacuum level, so a change of binding energy between faces includes that of their potentials, and spectra wouldn't show it as it stands. Members can differ in their site and coverage, and their own records have the known errors."], "members": [{"member": "MoO2Cl2", "note": "3d5/2 of Mo in MoO2Cl2, bonded to 2 O and 2 Cl, and to 2 Si and 2 Ni of the surface; counted from free MoO2Cl2's Mo bonded to 2 O and 2 Cl; its sort is unchecked against measurements", "r²SCAN": -6.06, "RPBE": -5.9, "PBEsol": -5.7}, {"member": "MoOCl4", "note": "3d5/2 of Mo in MoOCl4, bonded to O and 4 Cl, and to Si and Ni of the surface; counted from free MoOCl4's Mo bonded to O and 4 Cl; its sort is unchecked against measurements", "r²SCAN": -6.45, "RPBE": -6.22, "PBEsol": -6.0}, {"member": "MoF6", "note": "3d5/2 of Mo in MoF6, bonded to 6 F; counted from free MoF6's Mo bonded to 6 F; its own record has a doubt; its sort is unchecked against measurements", "r²SCAN": -9.33, "RPBE": -8.7, "PBEsol": -8.45}, {"member": "Mo(CO)6", "note": "", "r²SCAN": -2.03, "RPBE": -2.06, "PBEsol": -2.0}], "agreement": {"margin": 0.1, "all methods": {"on_each_member's_sign": {"agree": 4, "disagree": 0}, "on_each_pair's_order": {"agree": 6, "disagree": 0}}, "RPBE against r²SCAN": {"on_each_member's_sign": {"agree": 4, "disagree": 0}, "on_each_pair's_order": {"agree": 6, "disagree": 0}, "mean_difference": 0.248, "mean_absolute_difference_as_percent_of_the_mean_size": 4.4, "mean_absolute_difference_in_changes_between_members_as_percent_of_their_mean_size": 9.2}, "PBEsol against r²SCAN": {"on_each_member's_sign": {"agree": 4, "disagree": 0}, "on_each_pair's_order": {"agree": 6, "disagree": 0}, "mean_difference": 0.43, "mean_absolute_difference_as_percent_of_the_mean_size": 7.2, "mean_absolute_difference_in_changes_between_members_as_percent_of_their_mean_size": 11.8}}}, {"quantity": "Cl 2p3/2 binding energy from the Fermi level, in eV", "methods_and_checks": ["Plane-wave PAW DFT in VASP 6.6.1, as the difference of total energies with and without a core hole, corrected on a surface for the hole's periodic images. Each functional takes the same structure, which r²SCAN+rVV10 in our DFT code relaxed, mostly from a learned potential's proposal. Each element's binding energies are tied to one measured line, so the functionals' agreement on their size shows little, and it's their changes between members that test them. The runs have a frozen core, and on our test molecules r²SCAN's 2p shifts of Al, Si, P and S were on average 6 to 7% larger than all-electron PySCF's, by up to 0.6 eV, and some metals' were off by as large a share or more. A small shift whose initial- and final-state parts nearly cancel can be off by a larger one. A member with unlike atoms of an element gives the sort that its note names. Unless the quantity names an element, that atom can be of another element from one member to the next, as the one that binds comes first. Outside metals each face has its own zero, its vacuum level, so a change of binding energy between faces includes that of their potentials, and spectra wouldn't show it as it stands. Members can differ in their site and coverage, and their own records have the known errors."], "members": [{"member": "MoO2Cl2", "note": "2p3/2 of Cl in MoO2Cl2, bonded to Mo, and to Si of the surface; its sort is unchecked against measurements", "r²SCAN": 198.94, "RPBE": 198.96, "PBEsol": 199.0}, {"member": "MoOCl4", "note": "2p3/2 of Cl in MoOCl4, bonded to Mo, and to Si of the surface; its sort is unchecked against measurements", "r²SCAN": 199.0, "RPBE": 199.01, "PBEsol": 199.05}, {"member": "MoCl5", "note": "2p3/2 of Cl in MoCl5, bonded to Mo, and to 2 Ni of the surface; its own record has a doubt; its sort is unchecked against measurements", "r²SCAN": 198.16, "RPBE": 198.24, "PBEsol": 198.31}], "agreement": {"margin": 0.1, "all methods": {"on_each_member's_sign": {"agree": 3, "disagree": 0}, "on_each_pair's_order": {"agree": 2, "disagree": 0, "too_close_to_tell": 1}}, "RPBE against r²SCAN": {"on_each_member's_sign": {"agree": 3, "disagree": 0}, "on_each_pair's_order": {"agree": 2, "disagree": 0, "too_close_to_tell": 1}, "mean_difference": 0.0367, "mean_absolute_difference_as_percent_of_the_mean_size": 0.0, "mean_absolute_difference_in_changes_between_members_as_percent_of_their_mean_size": 8.3}, "PBEsol against r²SCAN": {"on_each_member's_sign": {"agree": 3, "disagree": 0}, "on_each_pair's_order": {"agree": 2, "disagree": 0, "too_close_to_tell": 1}, "mean_difference": 0.0867, "mean_absolute_difference_as_percent_of_the_mean_size": 0.0, "mean_absolute_difference_in_changes_between_members_as_percent_of_their_mean_size": 11.9}}}, {"quantity": "O 1s binding energy from the Fermi level, in eV", "methods_and_checks": ["Plane-wave PAW DFT in VASP 6.6.1, as the difference of total energies with and without a core hole, corrected on a surface for the hole's periodic images. Each functional takes the same structure, which r²SCAN+rVV10 in our DFT code relaxed, mostly from a learned potential's proposal. Each element's binding energies are tied to one measured line, so the functionals' agreement on their size shows little, and it's their changes between members that test them. The runs have a frozen core, and on our test molecules r²SCAN's 2p shifts of Al, Si, P and S were on average 6 to 7% larger than all-electron PySCF's, by up to 0.6 eV, and some metals' were off by as large a share or more. A small shift whose initial- and final-state parts nearly cancel can be off by a larger one. A member with unlike atoms of an element gives the sort that its note names. Unless the quantity names an element, that atom can be of another element from one member to the next, as the one that binds comes first. Outside metals each face has its own zero, its vacuum level, so a change of binding energy between faces includes that of their potentials, and spectra wouldn't show it as it stands. Members can differ in their site and coverage, and their own records have the known errors."], "members": [{"member": "MoO2Cl2", "note": "1s of O in MoO2Cl2, bonded to Mo, and to Si of the surface; its sort is unchecked against measurements", "r²SCAN": 530.01, "RPBE": 530.06, "PBEsol": 530.24}, {"member": "MoOCl4", "note": "1s of O in MoOCl4, bonded to Mo, and to Si of the surface; its sort is unchecked against measurements", "r²SCAN": 530.57, "RPBE": 530.55, "PBEsol": 530.74}, {"member": "Mo(CO)6", "note": "", "r²SCAN": 531.94, "RPBE": 531.91, "PBEsol": 532.06}], "agreement": {"margin": 0.1, "all methods": {"on_each_member's_sign": {"agree": 3, "disagree": 0}, "on_each_pair's_order": {"agree": 3, "disagree": 0}}, "RPBE against r²SCAN": {"on_each_member's_sign": {"agree": 3, "disagree": 0}, "on_each_pair's_order": {"agree": 3, "disagree": 0}, "mean_difference": 0.0, "mean_absolute_difference_as_percent_of_the_mean_size": 0.0, "mean_absolute_difference_in_changes_between_members_as_percent_of_their_mean_size": 4.1}, "PBEsol against r²SCAN": {"on_each_member's_sign": {"agree": 3, "disagree": 0}, "on_each_pair's_order": {"agree": 3, "disagree": 0}, "mean_difference": 0.173, "mean_absolute_difference_as_percent_of_the_mean_size": 0.0, "mean_absolute_difference_in_changes_between_members_as_percent_of_their_mean_size": 5.7}}}, {"quantity": "shift from the substrate's own line, of a surface atom that the species has changed, in eV", "methods_and_checks": ["Plane-wave PAW DFT in VASP 6.6.1, as the difference of total energies with and without a core hole, corrected on a surface for the hole's periodic images. Each functional takes the same structure, which r²SCAN+rVV10 in our DFT code relaxed, mostly from a learned potential's proposal. Each element's binding energies are tied to one measured line, so the functionals' agreement on their size shows little, and it's their changes between members that test them. The runs have a frozen core, and on our test molecules r²SCAN's 2p shifts of Al, Si, P and S were on average 6 to 7% larger than all-electron PySCF's, by up to 0.6 eV, and some metals' were off by as large a share or more. A small shift whose initial- and final-state parts nearly cancel can be off by a larger one. A member with unlike atoms of an element gives the sort that its note names. Unless the quantity names an element, that atom can be of another element from one member to the next, as the one that binds comes first. Outside metals each face has its own zero, its vacuum level, so a change of binding energy between faces includes that of their potentials, and spectra wouldn't show it as it stands. Members can differ in their site and coverage, and their own records have the known errors."], "members": [{"member": "MoO2Cl2", "note": "2p3/2 of surface Ni bonded to 4 Si, and to Cl and Mo of the species; its sort is unchecked against measurements", "r²SCAN": -0.84, "RPBE": -0.81, "PBEsol": -0.79}, {"member": "MoOCl4", "note": "2p3/2 of surface Ni bonded to 4 Si, and to Cl and Mo of the species; its sort is unchecked against measurements", "r²SCAN": -0.76, "RPBE": -0.74, "PBEsol": -0.73}, {"member": "MoCl5", "note": "2p3/2 of surface Si bonded to 4 Ni and Si, and to Cl and Mo of the species; its own record has a doubt; its sort is unchecked against measurements", "r²SCAN": 0.47, "RPBE": 0.41, "PBEsol": 0.41}, {"member": "MoF6", "note": "2p3/2 of surface Ni bonded to 4 Si, and to F of the species; its own record has a doubt; its sort is unchecked against measurements", "r²SCAN": -0.98, "RPBE": -0.96, "PBEsol": -0.94}, {"member": "Mo(CO)6", "note": "2p3/2 of surface Ni bonded to 4 Si, and to C of the species; its sort is unchecked against measurements", "r²SCAN": -0.04, "RPBE": -0.03, "PBEsol": -0.03}], "agreement": {"margin": 0.1, "all methods": {"on_each_member's_sign": {"agree": 4, "disagree": 0, "too_close_to_tell": 1}, "on_each_pair's_order": {"agree": 9, "disagree": 0, "too_close_to_tell": 1}}, "RPBE against r²SCAN": {"on_each_member's_sign": {"agree": 4, "disagree": 0, "too_close_to_tell": 1}, "on_each_pair's_order": {"agree": 9, "disagree": 0, "too_close_to_tell": 1}, "mean_difference": 0.004, "mean_absolute_difference_as_percent_of_the_mean_size": 4.5, "mean_absolute_difference_in_changes_between_members_as_percent_of_their_mean_size": 5.1}, "PBEsol against r²SCAN": {"on_each_member's_sign": {"agree": 4, "disagree": 0, "too_close_to_tell": 1}, "on_each_pair's_order": {"agree": 9, "disagree": 0, "too_close_to_tell": 1}, "mean_difference": 0.014, "mean_absolute_difference_as_percent_of_the_mean_size": 6.1, "mean_absolute_difference_in_changes_between_members_as_percent_of_their_mean_size": 6.8}}}]}